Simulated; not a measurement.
{"formula": "HgCdTe2", "space_group": "P3m1", "property": "relaxed structure and formation energy", "method": {"name": "r²SCAN+rVV10", "program": "dft", "known_error": "On compounds with a large volume per atom in our tests, it missed measured formation enthalpies by 0.06 eV per atom and volumes by 1.7% on average. Its competing phases and elements may have used any of our builds. Put on one zero, their energies agreed within 0.13 meV per atom in nine of ten, but about one magnetic run in fifty ended in another state."}, "notes": ["A learned potential took the relaxation's first steps, and DFT finished it. No distortion of lower symmetry was looked for, except any that an order of spins or orbitals brings, so the crystal may be unstable against one.", "The hull is built from a list of measured and predicted phases of these elements, in the same method. Most of those were relaxed by a learned potential and then loosely by DFT, which in a few left the potential's cell as it was.", "A label such as Te1 counts that element's sites, in the structure's order.", "The formation energy is relative to solid Hg, hcp Cd and trigonal Te.", "With spin–orbit coupling a gap in r²SCAN+rVV10 is usually too narrow, so it needn't be nearer the real one than the gap without."], "caution": "Some of these results are doubtful; see the notes after them.", "values": {"formation_energy_eV_per_atom": -0.33, "energy_above_hull_meV_per_atom": 9, "cohesive_energy_eV_per_atom": 2.1, "band_gap_eV": 0.21, "gap_is_direct": true, "least_direct_gap_eV": 0.21, "density_g_per_cm3": 6.8, "volume_Å3_per_atom": 34.7, "magnetic_order": "none", "formation_energy_with_spin_orbit_eV_per_atom": -0.334, "band_gap_with_spin_orbit_eV": 0.0, "states_at_fermi_level_with_spin_orbit_per_eV_per_atom": 0.006, "dimensions_of_bonding": 3, "is_polar": true, "nearest_neighbours_Å": {"Cd–Te": 2.82, "Hg–Te": 2.83}, "neighbours": {"Hg": "4 Te at 2.83 Å [HgTe₄ tetrahedron]", "Cd": "4 Te (3 at 2.82 and 1 at 2.83 Å) [CdTe₄ tetrahedron]", "Te1": "3 Cd at 2.82 Å and 1 Hg at 2.83 Å", "Te2": "3 Hg at 2.83 Å and 1 Cd at 2.83 Å"}, "lowest_mixture_of_other_formulas": [{"formula": "CdTe", "space_group": "F-43m", "share_of_atoms": 0.5, "formation_energy_eV_per_atom": -0.517, "structure_is_from": "the Materials Project"}, {"formula": "HgTe", "space_group": "F-43m", "share_of_atoms": 0.5, "formation_energy_eV_per_atom": -0.161, "structure_is_from": "the Materials Project"}], "energy_above_that_mixture_meV_per_atom": 9}, "structure": {"cell": {"a": 4.606, "c": 7.556}, "sites": [["Hg", "1a", 0, 0, 0], ["Cd", "1b", "1/3", "2/3", 0.4985], ["Te", "1a", 0, 0, 0.3747], ["Te", "1b", "1/3", "2/3", 0.8731]], "relaxed_in": "r²SCAN+rVV10", "before_relaxation": {"source": "a calculated one from the Open Quantum Materials Database", "space_group": "P3m1", "cell": {"a": 4.682, "c": 7.644}, "sites": [["Hg", "1a", 0, 0, 0], ["Cd", "1b", "1/3", "2/3", 0.4976], ["Te", "1a", 0, 0, 0.3772], ["Te", "1b", "1/3", "2/3", 0.8731]]}}, "notes_on_the_results": {"notes": ["The values with spin–orbit coupling rest on a further run, with no atom moved. All the others leave it out. The states at the Fermi level that it has with the coupling are averaged over about 0.1 eV, and the mesh of k-points doesn't resolve so few.", "With a gap as narrow as this crystal's, r²SCAN+rVV10 can put the wrong valley lowest, as it does in Ge.", "Through its 4 Te, Hg shares corners with 6 Hg (Hg–Te–Hg 109°) and 6 Cd. Through its 4 Te, Cd shares corners with 6 Hg and 6 Cd (Cd–Te–Cd 110°).", "Another structure of this formula, one from the Materials Project in space group R3m, lies 5 meV per atom below the crystal, which counts as a tie, and has nearly the same volume.", "No moments survive from a start with parallel spins.", "The band gap is direct, at Γ.", "With spin–orbit coupling any gap is at most 0.02 eV.", "In r²SCAN+rVV10, a gap as narrow as this crystal's is often half the real one, or less."]}, "run_times": {"relaxation_and_ground_state": ["The learned potential PET-MAD, first guess at the structure, which DFT may not use (4 atoms): 10 s on 4 vCPUs (Intel Xeon).", "r²SCAN+rVV10 single point, 6 runs (4 atoms): from 5 s (144 k-points, light settings) to 10 s (75 k-points, spin-polarised) on 4 vCPUs (AMD EPYC), summing to 47 s.", "r²SCAN+rVV10 relaxation (4 atoms, 196 k-points, 6 steps): 14 s on 4 vCPUs (AMD EPYC).", "r²SCAN+rVV10 single point with band energies, 3 runs (4 atoms, 196 k-points): from 5 s (bands at 7 k-points) to 15 s (bands at 117 k-points) on 4 vCPUs (AMD EPYC), summing to 27 s.", "r²SCAN+rVV10+SOC single point with band energies (4 atoms, 144 k-points, bands at 8 k-points): 12 s on 4 vCPUs (AMD EPYC).", "r²SCAN+rVV10+SOC single point with density of states (4 atoms, 1,352 k-points): 75 s on 16 vCPUs (AMD EPYC).", "Together these used 27 vCPU-minutes."]}}